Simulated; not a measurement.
{"formula": "AmTaF7", "space_group": "P2_1/m", "property": "relaxed structure and formation energy", "method": {"name": "r²SCAN", "program": "dft", "known_error": "On compounds of Pa to Cm in our tests, with or without rVV10, it missed over 50 measured formation enthalpies by 0.07 to 0.08 eV per atom and 147 volumes by 2.2% on average."}, "notes": ["DFT took every step of the relaxation. No distortion of lower symmetry was looked for, except any that an order of spins or orbitals brings, so the crystal may be unstable against one.", "The values with spin–orbit coupling rest on a further run, with no atom moved and the spins started along c. All the others leave it out. With Pa to Cm we haven't tested the coupling's effect on the formation energy against measurement, and it can differ much between functionals and between programs.", "The hull is built from a list of measured and predicted phases of these elements, in the same method. Most of those were relaxed by a learned potential and then loosely by DFT, which in a few left the potential's cell as it was.", "In our tests the cohesive energies of 22 transition metals missed by 0.4 eV per atom on average, and a compound carries its elements' errors in proportion.", "In our tests the cohesive energies of Th to Cm missed by up to 1 eV per atom.", "The density takes Am's mass number as 243.", "A label such as F1 counts that element's sites, in the structure's order.", "The formation energy is relative to distorted double hcp Am (antiferromagnetic in r²SCAN, unlike the real metal), bcc Ta and F₂ molecules.", "Our list of phases has no other structure of this formula, so none was compared.", "Nearly all the compounds of Am from which the hull is built are copies of like elements' compounds, so a missing competing phase is likelier than usual.", "A partly filled 5f shell has several states in r²SCAN, and a calculation can end in one that is up to 0.1 eV per atom above the lowest, with another gap and another ranking of the magnetic orders. In our tests against measurement, r²SCAN bound trivalent americium too weakly, by about 0.8 eV for each Am atom, and tetravalent by 0.4. So it can make americium divalent where it really isn't.", "The moments on americium are the spins alone, without the orbital moment. In trivalent americium, the usual kind, the orbital moment cancels the spin, so americium may really have no moment.", "Americium has no stable isotope, so this crystal is radioactive.", "Its two gaps alone don't show whether spin–orbit coupling has inverted the bands.", "With spin–orbit coupling a gap in r²SCAN is usually too narrow, unless the bands are inverted, so it needn't be nearer the real one than the gap without.", "r²SCAN can choose the wrong magnetic order, or give one to a crystal that really has none."], "values": {"formation_energy_eV_per_atom": -3.682, "energy_above_hull_meV_per_atom": 0, "cohesive_energy_eV_per_atom": 5.5, "band_gap_eV": 0.38, "gap_is_direct": true, "least_direct_gap_eV": 0.38, "density_g_per_cm3": 7.81, "volume_Å3_per_atom": 13.15, "magnetic_order": "ferromagnetic", "kind_of_order_is_decided_in_this_method": true, "net_moment_μB_per_formula_unit": 7.0, "formation_energy_with_spin_orbit_eV_per_atom": -3.658, "band_gap_with_spin_orbit_eV": 0.1, "dimensions_of_bonding": 3, "is_polar": false, "nearest_neighbours_Å": {"Ta–F": 1.93, "Am–F": 2.48}, "neighbours": {"Am": "10 F at 2.48 to 2.92 Å", "Ta": "7 F at 1.93 to 2.03 Å", "F1, F3 and F5": "1 Ta at 1.93 to 1.97 Å and 1 Am at 2.48 to 2.57 Å", "F2": "1 Ta at 2.00 Å and 2 Am at 2.58 and 2.92 Å", "F4": "1 Ta at 2.03 Å and 2 Am at 2.60 and 2.62 Å"}, "shortest_distances_of_other_pairs_Å": {"Am–Ta": 3.66}, "lowest_mixture_of_other_formulas": [{"formula": "AmF3", "space_group": "P6_3cm", "share_of_atoms": 0.444, "formation_energy_eV_per_atom": -4.032, "structure_is_by_analogy": true}, {"formula": "TaF5", "space_group": "C2/m", "share_of_atoms": 0.4, "formation_energy_eV_per_atom": -3.468, "structure_is_from": "the Materials Project"}, {"formula": "Ta2F5", "space_group": "Im-3m", "share_of_atoms": 0.156, "formation_energy_eV_per_atom": -2.986, "structure_is_by_analogy": true}], "energy_above_that_mixture_meV_per_atom": -38}, "structure": {"cell": {"a": 4.884, "b": 7.237, "c": 6.714, "beta": 93.95}, "sites": [["Am", "2e", 0.0304, 0.25, 0.3149], ["Ta", "2e", 0.4651, 0.25, 0.7815], ["F", "2e", 0.165, 0.25, 0.9552], ["F", "2e", 0.5864, 0.25, 0.5033], ["F", "2e", 0.6472, 0.25, 0.053], ["F", "4f", 0.1921, 0.0754, 0.64], ["F", "4f", 0.3228, 0.5253, 0.2157]], "relaxed_in": "r²SCAN", "before_relaxation": {"source": "a guess, made by putting other elements into another crystal's structure, with its cell estimated from like compounds, by learned potentials and a fit to DFT's volumes", "space_group": "P2_1/m", "cell": {"a": 4.846, "b": 7.151, "c": 6.661, "beta": 94.33}, "sites": [["Am", "2e", 0.0331, 0.25, 0.3156], ["Ta", "2e", 0.4658, 0.25, 0.7825], ["F", "2e", 0.1604, 0.25, 0.955], ["F", "2e", 0.5854, 0.25, 0.5017], ["F", "2e", 0.648, 0.25, 0.0585], ["F", "4f", 0.1911, 0.0732, 0.6384], ["F", "4f", 0.3167, 0.5239, 0.2144]]}}, "notes_on_the_results": {"notes": ["Through its 10 F, Am shares a face with 1 Ta, edges with 2 Am, and corners with 2 Am and 7 Ta. Through its 7 F, Ta shares a face with 1 Am, and corners with 7 Am.", "The relaxed crystal is itself among the listed phases, one built by analogy with a form of SrTaF₇.", "The band gap is direct, at a point near k = (0.5, 0.4, −0.5). Both edges of the gap belong to the majority spin. r²SCAN puts the filled 5f levels of americium too high and the empty ones too low, so the real gap may be much wider than r²SCAN's, as it was by 1.5 to 2 eV in our tests of three dioxides. Here k is in the reciprocal axes of the conventional cell."]}, "run_times": {"relaxation_and_ground_state": ["r²SCAN single point (18 atoms, 40 k-points, spin-polarised): 62 s on 4 vCPUs (Intel Xeon).", "r²SCAN single point, 21 runs (spin-polarised): from 9 s (36 atoms, 36 k-points, light settings) to 5.2 min (72 atoms, 48 k-points) on 16 vCPUs, summing to 16 min.", "r²SCAN relaxation (18 atoms, 80 k-points, spin-polarised, 9 steps): 3.0 min on 16 vCPUs (Intel Xeon).", "r²SCAN single point with band energies, 3 runs (18 atoms, spin-polarised): from 11 s (48 k-points, bands at 23 k-points) to 95 s (192 k-points, bands at 175 k-points) on 16 vCPUs, summing to 2.7 min.", "r²SCAN+SOC single point with band energies, 2 runs (18 atoms, 48 k-points): 3.5 min (bands at 23 k-points) and 18 min (with a search for the band edges over many further k-points) on 16 vCPUs (Intel Xeon).", "Together these used 12 vCPU-hours."]}}